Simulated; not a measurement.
{"formula": "Sc2CF2", "space_group": "P-3m1", "property": "point defect", "of": {"defect": "Mg on Sc's site"}, "method": {"name": "HSE06 supercell at one k-point, with the atoms held where r²SCAN+rVV10 left them after a search in PBEsol, and corrected for its size", "program": "VASP 6.6.1, with our DFT code for the band gap and the permittivities, and pydefect 0.10.1 for the correction"}, "notes": ["Charges from +1 to −1 were calculated, in a supercell of 90 atoms whose images lie 9.9 Å apart. There, at one mean-value k-point, away from Γ, VASP relaxed eight defect structures with PBEsol, and then, with r²SCAN+rVV10, the best at each charge that the defect held. A relaxation stops, often at its first step in the second functional, once it is predicted to gain under 4 meV more in the first or 8 meV in the second, and that gain is counted. One that runs out of steps may have up to 50 meV left. The size correction (after Kumagai and Oba) uses a static permittivity of 10 to 31 by axis.", "Only the nearest neighbours are listed, so longer bonds may be left out.", "The remaining notes are on the crystal's structure and ground state.", "The gap in r²SCAN+rVV10 is typically 20 to 30% too narrow, by our tests."], "caution": "Some of these results are doubtful; see the notes after them.", "values": {"host_band_gap_eV": 1.85, "stable_charges": [0, -1], "transition_levels": [{"charges": "0/-1", "above_valence_band_eV": 0.46, "below_conduction_band_eV": 1.39}]}, "structure": {"cell": {"a": 3.302, "c": 6.435}, "sites": [["Sc", "2d", "1/3", "2/3", 0.1954], ["C", "1a", 0, 0, 0], ["F", "2d", "1/3", "2/3", 0.6367]], "relaxed_in": "r²SCAN+rVV10", "starting_structure": "a calculated one from the Open Quantum Materials Database"}, "ground_state": {"method": "r²SCAN+rVV10", "program": "our DFT code", "energy_above_hull_meV_per_atom": 0, "magnetic_order": "none"}, "notes_on_the_results": {"notes": ["VASP then ran HSE06 on two of the defect's structures and on the perfect cell, with the atoms held. Those are the states that were stable in r²SCAN or might become so, and the hybrid hasn't tested any other charge. The valence-band top is the perfect cell's highest level, moved by r²SCAN's step from its k-point to the true top, and the gap of 1.9 eV is HSE06's by our DFT code.", "As the Fermi level rises through the gap, the defect's charge goes from 0 to −1. (0/−1) lies 0.46 eV above the valence-band top and 1.39 eV below the conduction-band bottom. No positive state was found to be stable in the gap.", "Counting from the valence-band top, the study from r²SCAN+rVV10's energies, in the same gap, has (0/−1) not settled.", "At a charge of −1, it has 3 F at 2.13 Å and 3 C at 2.34 Å, where Sc had 3 F at 2.19 Å and 3 C at 2.28 Å. At a charge of 0, with one unpaired electron and 45% of the atoms' spin on two C, it has 3 F at 2.09 Å and 3 C at 2.34 to 2.38 Å, where Sc had 3 F at 2.19 Å and 3 C at 2.28 Å.", "At a charge of 0 the structure wasn't relaxed in the hybrid, and may spread the hole too far in so polar a crystal, so its level may be deeper."], "on_the_method": {"known_error": "Only two deep acceptors' levels were checked, which were 0.06 and 0.13 eV deeper than measured."}}, "run_times": {"this_property": ["Our DFT code, r²SCAN single point, 2 runs (5 atoms): 3 s (726 k-points) and 4 s (196 k-points) on 4 vCPUs (AMD EPYC).", "Our DFT code, r²SCAN single point with band energies, 2 runs (5 atoms, 196 k-points): 3 s (bands at 132 k-points) and 4 s (bands at 22 k-points) on 4 vCPUs (AMD EPYC).", "Our DFT code, HSE06 single point with band energies (5 atoms, 288 k-points, bands at 1 k-point): 20 s on 16 vCPUs (Intel Xeon).", "Our DFT code, r²SCAN single point with band energies (5 atoms, 375 k-points, bands at 4 k-points): 6 s on 4 vCPUs (Intel Xeon).", "Our DFT code, r²SCAN DFPT Γ-point phonons, permittivity and Born charges with their ground state (5 atoms, 288 k-points, further k-points of its own for the field's response): 47 s on 4 vCPUs (Intel Xeon).", "pydefect, finite-size charge corrections, 14 runs: 2 to 5 s each on 4 vCPUs, summing to 37 s.", "Its runs, timed or not, include those on the perfect crystal, and the semilocal search for the defect's structures."]}}